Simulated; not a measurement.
{"formula": "KInTe2", "space_group": "I4/mcm", "property": "Seebeck coefficient against doping and temperature", "of": {"carriers": "holes"}, "method": {"name": "Boltzmann equation at a constant relaxation time, on r²SCAN's bands with spin–orbit coupling and without rVV10", "program": "The DFT code and BoltzTraP2 26.3.1", "known_error": "In our only tests with gaps over 1 eV in r²SCAN, on three oxides and TiCoSb, whose gaps reach 2.2 eV, it fell short of all 14 measured coefficients, typically by a third."}, "notes": ["BoltzTraP2 interpolated the bands from 164 k-points that symmetry leaves distinct, and misses further points near the edges by about 1 meV.", "Each mass is that of one parabolic band with as many holes and the same conductivity or Seebeck coefficient.", "The values without an axis are for grains of all orientations side by side.", "While one sign of carrier conducts, the coefficient depends on how the relaxation time changes with energy, and not on its length. The second set of values has scattering in proportion to the density of states, which in doped crystals missed measurements by more, nearly always falling short, and sometimes had the wrong sign.", "The highest power factor is sought among the dopings of 10¹⁷ to 10²¹ per cm³ that give the coefficient the carriers' own sign, and leave the Fermi level within 0.5 eV of the gap.", "Doping only moves the Fermi level in the static crystal's bands, which is crude at 10²¹ per cm³. Phonon drag and polarons are left out, and whether the crystal can be so doped or so heated isn't calculated.", "The remaining notes are on the crystal's structure and ground state.", "The gap in r²SCAN+rVV10 is typically 20 to 30% too narrow, by our tests.", "With spin–orbit coupling a gap in r²SCAN+rVV10 is usually too narrow, so it needn't be nearer the real one than the gap without."], "caution": "Some of these results are doubtful; see the notes after them.", "structure": {"cell": {"a": 8.603, "c": 7.329}, "sites": [["K", "4a", 0, 0, 0.25], ["In", "4b", 0, 0.5, 0.25], ["Te", "8h", 0.1769, 0.6769, 0]], "relaxed_in": "r²SCAN+rVV10", "starting_structure": "a measured one from the Crystallography Open Database"}, "values": {"net_doping_per_cm3": [1e+18, 1e+19, 1e+20, 1e+21], "seebeck_coefficient_microvolt_per_K": {"300 K": [588, 390, 197, 55], "600 K": [668, 470, 274, 99], "900 K": [698, 514, 318, 131]}, "seebeck_coefficient_with_scattering_by_density_of_states_microvolt_per_K": {"300 K": [560, 362, 173, 36], "600 K": [635, 437, 242, 67], "900 K": [534, 475, 280, 91]}, "seebeck_coefficient_by_axis_microvolt_per_K": {"a": {"300 K": [582, 384, 191, 52], "600 K": [661, 463, 268, 97], "900 K": [696, 510, 314, 131]}, "c": {"300 K": [603, 405, 212, 61], "600 K": [682, 484, 288, 103], "900 K": [702, 522, 325, 130]}}, "conductivity_over_relaxation_time_1e18_per_ohm_m_s": {"300 K": [0.026, 0.26, 2.5, 23], "600 K": [0.024, 0.24, 2.4, 22], "900 K": [0.023, 0.22, 2.2, 20]}, "conductivity_over_relaxation_time_by_axis_1e18_per_ohm_m_s": {"a": {"300 K": [0.028, 0.28, 2.6, 22], "600 K": [0.024, 0.24, 2.4, 21], "900 K": [0.022, 0.22, 2.2, 19]}, "c": {"300 K": [0.023, 0.23, 2.3, 26], "600 K": [0.024, 0.24, 2.4, 24], "900 K": [0.024, 0.23, 2.3, 22]}}, "undoped_seebeck_coefficient_microvolt_per_K": {"900 K": -392}, "undoped_seebeck_coefficient_with_scattering_by_density_of_states_microvolt_per_K": {"900 K": -653}, "undoped_seebeck_coefficient_by_axis_microvolt_per_K": {"a": {"900 K": -322}, "c": {"900 K": -487}}, "undoped_conductivity_over_relaxation_time_1e18_per_ohm_m_s": {"900 K": 0.0048}, "undoped_conductivity_over_relaxation_time_by_axis_1e18_per_ohm_m_s": {"a": {"900 K": 0.0041}, "c": {"900 K": 0.0061}}, "undoped_carriers_of_each_sign_per_cm3": {"900 K": 5e+16}, "fermi_level_below_the_valence_band_top_eV": {"300 K": [-0.12, -0.06, 0.01, 0.16], "600 K": [-0.29, -0.17, -0.04, 0.15], "900 K": [-0.47, -0.29, -0.11, 0.13]}, "conductivity_mass_in_electron_masses": {"300 K": [1.1, 1.1, 1.1, 1.2], "600 K": [1.2, 1.2, 1.2, 1.3], "900 K": [1.3, 1.3, 1.3, 1.4]}, "seebeck_mass_in_electron_masses": {"300 K": [2.1, 2.1, 2.0, 1.9], "600 K": [1.9, 1.9, 1.9, 1.8], "900 K": [1.8, 1.8, 1.8, 1.7]}, "highest_power_factor_over_relaxation_time_1e10_W_per_m_K2_s": {"300 K": 10, "600 K": 25, "900 K": 37}, "doping_at_that_power_factor_per_cm3": {"300 K": 2e+20, "600 K": 4e+20, "900 K": 6e+20}, "seebeck_coefficient_at_that_power_factor_microvolt_per_K": {"300 K": 153, "600 K": 155, "900 K": 166}, "gap_of_these_bands_eV": 1.21}, "ground_state": {"method": "r²SCAN+rVV10", "program": "dft", "energy_above_hull_meV_per_atom": 0, "magnetic_order": "none"}, "notes_on_the_results": {"notes": ["The undoped crystal's own electrons and holes change the coefficient by 10 μV/K or more up to 10¹⁸ per cm³ at 900 K, and the second set's often at heavier doping and lower temperature too. Those values hang on the gap, and on giving electrons and holes the same relaxation time. r²SCAN usually makes a gap too narrow. HSE06 gives these bands a gap of 1.58 eV.", "The bands have a gap of 1.21 eV, against a gap of 1.32 eV without spin–orbit coupling.", "Within 0.3 eV of their top, the valence bands have maxima at Γ (one valley) and at Γ (one valley, 0.08 eV lower).", "The undoped values hang on the gap, and the coefficient above all on the assumption that electrons and holes have the same relaxation time. At 900 K they hold only for a perfect crystal, since a real one's defects can outnumber so few carriers. At 300 and 600 K the gap is too wide for the sums to give them."]}, "run_times": {"this_property": ["r²SCAN single point, 2 runs (8 atoms): 7 s (32 k-points) and 8 s (144 k-points) on 4 vCPUs.", "r²SCAN single point with band energies, 2 runs (8 atoms, 32 k-points): 5 s (bands at 12 k-points) and 12 s (bands at 37 k-points) on 4 vCPUs.", "r²SCAN+SOC single point with band energies, 3 runs (8 atoms, 32 k-points): from 47 s (bands at 23 k-points) to 51 s (bands at 107 k-points) on 4 vCPUs, summing to 2.5 min.", "BoltzTraP2, band interpolation and Boltzmann transport (8 atoms, 7 bands, 164 irreducible k-points): 4 s on 4 vCPUs (AMD EPYC).", "BoltzTraP2, band interpolation and search for valleys (8 atoms, 7 bands, 164 irreducible k-points): 3 s on 4 vCPUs (AMD EPYC).", "Together these used 12 vCPU-minutes."]}}